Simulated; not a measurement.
{"formula": "Sr2CrVO6", "space_group": "Fm-3m", "property": "effective masses", "method": {"name": "r²SCAN+U without spin–orbit coupling or phonons, as the bare bands' conductivity masses, averaged over each edge's carriers at 300 K", "program": "The DFT code and BoltzTraP2 26.3.1", "known_error": "We have no test on magnets, whose masses depend strongly on the functional and the U."}, "notes": ["The distance to the next band is the least at one k-point, among the states within 0.1 eV of the edge.", "The masses are averaged over magnetic domains.", "The moments are held in their order, which a real crystal may have lost at 300 K. Another order, even of nearly the same energy, can halve or double a heavy mass.", "These masses can depend strongly on the U, and with the same U two codes differed by a quarter in one of our tests. Real carriers in such a crystal may hop as small polarons, which are left out.", "The remaining notes are on the crystal's structure and ground state.", "In our tests on oxides, the gap in r²SCAN with a U missed measured ones by 0.5 eV on average, and was about as often too wide as too narrow.", "r²SCAN+U can choose the wrong magnetic order, or give one to a crystal that really has none."], "caution": "Some of these results are doubtful; see the notes after them.", "structure": {"cell": {"a": 7.679}, "sites": [["Sr", "8c", 0.25, 0.25, 0.25], ["Cr", "4a", 0, 0, 0], ["V", "4b", 0.5, 0.5, 0.5], ["O", "24e", 0.2556, 0, 0]], "relaxed_in": "r²SCAN+U (U = 1 eV on Cr and 1 eV on V)", "starting_structure": "a calculated one from the Alexandria database"}, "values": {"electron_mass_mₑ": 0.94, "electron_density_of_states_mass_mₑ": 2.2, "effective_density_of_conduction_states_at_300_K_per_cm3": 8.4e+19, "distance_to_the_next_conduction_band_of_its_spin_eV": 0.42, "hole_mass_mₑ": 2.5, "hole_density_of_states_mass_mₑ": 4.1, "effective_density_of_valence_states_at_300_K_per_cm3": 2.1e+20, "distance_to_the_next_valence_band_of_its_spin_eV": 0.32}, "ground_state": {"method": "r²SCAN+U", "program": "dft", "energy_above_hull_meV_per_atom": 50, "magnetic_order": "antiferromagnetic"}, "notes_on_the_results": {"notes": ["The gap of these bands, 0.83 eV, is well under HSE06's, 1.85, but HSE06 can overstate the gaps of such compounds, so either may be the nearer.", "The magnetic cell is twice as large as the crystal's primitive cell. That folds the bands, so the next band can be the same one, brought from another wavevector."]}, "run_times": {"this_property": ["r²SCAN+U single point with band energies, 6 runs (20 atoms, 245 k-points, spin-polarised): from 13 s (bands at 1 k-point) to 40 s (bands at 320 k-points) on 16 vCPUs (AMD EPYC), summing to 2.6 min.", "BoltzTraP2, band interpolation and Boltzmann transport (20 atoms, 10 bands, 375 irreducible k-points): 8 s on 4 vCPUs (AMD EPYC).", "Together these used 43 vCPU-minutes."]}}